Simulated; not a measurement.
{"material": "amorphous Ti₀.₆Ga₀.₄O₁.₈ on InSb", "family": "amorphous insulators on silicon, germanium and other cubic channels", "design": {"channel": "InSb", "host": "Ti", "guest": "Ga", "share": 0.4, "nitrogen": 0}, "what": "one periodic stack of amorphous Ti₀.₆Ga₀.₄O₁.₈ and InSb(001), with two interfaces", "formula": "Ga28In48Ti42O138Sb40", "method": "A stack is periodic, with two abrupt interfaces on InSb(001), and has no native oxide, interlayer, hydrogen or fixed charge. Both of the channel's faces end in In. The insulator has just enough extra anions to take the electrons of the faces' cut bonds. The insulator was melted and quenched between the faces by the learned potential PET-MAD, with every mass set to 25 u, under restraints that keep the channel whole, its back bonds free of anions, the anions apart and the film unpolarised. Then r²SCAN relaxed it for up to about eight steps at one k-point, with the channel's inner planes held, and lined up the two sides by the potentials at their atoms. The insulator's edges are medians over 6 cells of the glass alone, which PET-MAD quenched and r²SCAN relaxed. They are from PBE0 with 1/ε∞ of exact exchange, in one snapshot of PET-MAD's zero-point and 300 K vibrations. The channel's edges are HSE06's at r²SCAN's lattice, with the valence edge raised as spin–orbit coupling raises r²SCAN's. The code is our DFT code, but for the channel's lattice and spin–orbit shift and the glass's ε∞, which are VASP's.", "check_against_measurements": {"summary": "This method failed its check, against internal photoemission from one group on 12 channels and photoemission from seven groups on silicon. Between channels, a change in the insulator's conduction edge over the channel's valence edge was 0.68 eV off (root mean square), where 0.5 was allowed and predicting no change gives 0.70. A change of insulator was 0.69 eV off for electrons, against 0.64, and 0.87 for holes, against 0.92. Without silica, both were about twice as far off as predicting no change. Against internal photoemission, the conduction edges of insulators other than silica lay 0.5 eV too low on silicon, on average, and 0.5 eV too high on germanium. Barriers for holes were 0.7 eV too high on average, and Al₂O₃'s and HfO₂'s on silicon 0.9 to 2.3 eV too high. Nine of the alloy channels weren't compared, SiGe among them. The channel's gap, which the barrier for electrons subtracts, is unchecked, as are the density, the permittivity and the bonds.", "properties": {}}, "caveats": ["The potential feels no long-range field, and it sets where the ions near the interface end up, and so the interface's dipole. Melting eight pairs again in r²SCAN moved their mean barriers by up to 0.7 eV, and the standard errors leave that out.", "A stack has a gap if r²SCAN gives it over 0.3 eV at its one k-point. The others are averaged in, and the mean is unsound if they are the majority.", "By our own rule, a cell is partly crystallised if its cations' strongest Bragg peak is over half a perfect crystal's. Glassy ones have 0.15 to 0.4 of it, and some lie between.", "The hybrid's gaps of these glasses can miss those of real films by about 2 eV either way. Silica's is 9.9 eV against a measured 8.9 (Afanas'ev and Stesmans, 2000)."], "caution": "Some of these results are doubtful; see the notes after them.", "this_stack": {"electron_barrier_ev": 2.071, "hole_barrier_ev": 3.068, "r2scan_gap_at_one_k_point_ev": 1.08}, "mean_of_all_stacks": {"electron_barrier_ev": 1.999, "hole_barrier_ev": 3.141, "percent_with_a_gap": 100.0}, "partly_crystallised": false, "strongest_bragg_peak_of_the_cations": 0.14, "mean_atom_of_the_channel_faces": {"bonds_to_insulator_anions": 2.312, "bonds_to_insulator_cations": 0.25, "bonds_along_the_face": 0.0, "share_with_under_four_bonds": 0.0}, "largest_force_left_ev_angstrom": 0.068, "quench_ps": 14.1, "structure_from_learned_potential": {"lattice_angstrom": [[13.113, 0.0, 0.0], [0.0, 13.113, 0.0], [0.0, 0.0, 34.824]], "sites_fractional": [["In", 0.0007, 0.0278, 0.4877], ["In", 0.2765, 0.293, 0.4691], ["In", 0.9718, 0.5136, 0.4753], ["In", 0.2495, 0.7766, 0.4601], ["In", 0.4514, 0.9916, 0.4679], ["In", 0.718, 0.2339, 0.4706], ["In", 0.5056, 0.4951, 0.4773], ["In", 0.7064, 0.7378, 0.4574], ["Sb", 0.1182, 0.3913, 0.4251], ["Sb", 0.3657, 0.1389, 0.4197], ["Sb", 0.1094, 0.9008, 0.4233], ["Sb", 0.3759, 0.6228, 0.428], ["Sb", 0.6197, 0.3783, 0.4228], ["Sb", 0.8735, 0.1256, 0.4297], ["Sb", 0.5986, 0.8868, 0.4192], ["Sb", 0.8693, 0.6341, 0.4209], ["In", 0.001, 0.2535, 0.3794], ["In", 0.2478, 0.9992, 0.3753], ["In", 0.0071, 0.7581, 0.377], ["In", 0.2499, 0.5021, 0.3774], ["In", 0.5021, 0.2505, 0.375], ["In", 0.7513, 0.0013, 0.3786], ["In", 0.4923, 0.7434, 0.3757], ["In", 0.7509, 0.4997, 0.3762], ["Sb", 0.125, 0.125, 0.3295], ["Sb", 0.375, 0.375, 0.3295], ["Sb", 0.125, 0.625, 0.3295], ["Sb", 0.375, 0.875, 0.3295], ["Sb", 0.625, 0.125, 0.3295], ["Sb", 0.875, 0.375, 0.3295], ["Sb", 0.625, 0.625, 0.3295], ["Sb", 0.875, 0.875, 0.3295], ["In", 0.0, 0.0, 0.2824], ["In", 0.25, 0.25, 0.2824], ["In", 0.0, 0.5, 0.2824], ["In", 0.25, 0.75, 0.2824], ["In", 0.5, 0.0, 0.2824], ["In", 0.75, 0.25, 0.2824], ["In", 0.5, 0.5, 0.2824], ["In", 0.75, 0.75, 0.2824], ["Sb", 0.125, 0.375, 0.2353], ["Sb", 0.375, 0.125, 0.2353], ["Sb", 0.125, 0.875, 0.2353], ["Sb", 0.375, 0.625, 0.2353], ["Sb", 0.625, 0.375, 0.2353], ["Sb", 0.875, 0.125, 0.2353], ["Sb", 0.625, 0.875, 0.2353], ["Sb", 0.875, 0.625, 0.2353], ["In", 0.0, 0.25, 0.1883], ["In", 0.25, 0.0, 0.1883], ["In", 0.0, 0.75, 0.1883], ["In", 0.25, 0.5, 0.1883], ["In", 0.5, 0.25, 0.1883], ["In", 0.75, 0.0, 0.1883], ["In", 0.5, 0.75, 0.1883], ["In", 0.75, 0.5, 0.1883], ["Sb", 0.125, 0.125, 0.1412], ["Sb", 0.375, 0.375, 0.1412], ["Sb", 0.125, 0.625, 0.1412], ["Sb", 0.375, 0.875, 0.1412], ["Sb", 0.625, 0.125, 0.1412], ["Sb", 0.875, 0.375, 0.1412], ["Sb", 0.625, 0.625, 0.1412], ["Sb", 0.875, 0.875, 0.1412], ["In", 0.0014, 0.9964, 0.0934], ["In", 0.2566, 0.2451, 0.0937], ["In", 0.0076, 0.4884, 0.0929], ["In", 0.2527, 0.7465, 0.0946], ["In", 0.4991, 0.0036, 0.0923], ["In", 0.7511, 0.2473, 0.092], ["In", 0.5064, 0.4932, 0.0942], ["In", 0.751, 0.7452, 0.0934], ["Sb", 0.1297, 0.356, 0.0447], ["Sb", 0.3832, 0.1345, 0.0404], ["Sb", 0.1287, 0.8688, 0.0474], ["Sb", 0.3698, 0.6121, 0.0495], ["Sb", 0.6415, 0.3872, 0.0455], ["Sb", 0.874, 0.1113, 0.0443], ["Sb", 0.6279, 0.8762, 0.0474], ["Sb", 0.8606, 0.5949, 0.0489], ["In", 0.0261, 0.2038, 0.9986], ["In", 0.2397, 0.0101, 0.0006], ["In", 0.9888, 0.7294, 0.0133], ["In", 0.2393, 0.4998, 1.0], ["In", 0.5102, 0.2853, 0.9953], ["In", 0.7824, 0.9539, 0.9981], ["In", 0.4944, 0.7455, 0.0089], ["In", 0.79, 0.472, 0.9827], ["O", 0.7569, 0.9614, 0.9366], ["O", 0.0294, 0.5944, 0.5199], ["Ti", 0.4906, 0.9198, 0.86], ["O", 0.1148, 0.5965, 0.8263], ["Ga", 0.6987, 0.2922, 0.7271], ["O", 0.3063, 0.5665, 0.5446], ["O", 0.4758, 0.8561, 0.8107], ["O", 0.3013, 0.813, 0.5734], ["O", 0.9618, 0.7935, 0.5495], ["Ti", 0.3992, 0.7506, 0.7821], ["O", 0.1888, 0.2558, 0.7625], ["O", 0.8239, 0.5055, 0.5187], ["O", 0.836, 0.4553, 0.6898], ["Ga", 0.6977, 0.565, 0.5251], ["O", 0.7132, 0.6609, 0.5628], ["Ti", 0.2747, 0.1058, 0.8523], ["O", 0.6213, 0.9468, 0.8664], ["O", 0.5185, 0.745, 0.6719], ["Ga", 0.7488, 0.5047, 0.7809], ["Ti", 0.5631, 0.1221, 0.5463], ["O", 0.5423, 0.0586, 0.7885], ["O", 0.5936, 0.9443, 0.6412], ["O", 0.9782, 0.7046, 0.9521], ["O", 0.997, 0.0432, 0.821], ["Ti", 0.9645, 0.2274, 0.6221], ["O", 0.1662, 0.4282, 0.5886], ["Ti", 0.7893, 0.5923, 0.6974], ["Ti", 0.9144, 0.3287, 0.6985], ["Ti", 0.6749, 0.2617, 0.927], ["O", 0.893, 0.014, 0.5341], ["O", 0.1542, 0.1966, 0.836], ["O", 0.1094, 0.8211, 0.8371], ["O", 0.5272, 0.1828, 0.8682], ["O", 0.4088, 0.8612, 0.7426], ["O", 0.3232, 0.1592, 0.8958], ["Ga", 0.9371, 0.8385, 0.9403], ["Ga", 0.3877, 0.6852, 0.8772], ["O", 0.1828, 0.3709, 0.5163], ["O", 0.9884, 0.9075, 0.6885], ["O", 0.8606, 0.3877, 0.8882], ["O", 0.7172, 0.5381, 0.9343], ["O", 0.9302, 0.4922, 0.9534], ["O", 0.5519, 0.4596, 0.823], ["O", 0.859, 0.8248, 0.7603], ["Ga", 0.353, 0.4513, 0.8336], ["O", 0.2135, 0.018, 0.8024], ["O", 0.6658, 0.4112, 0.757], ["Ti", 0.7647, 0.4138, 0.6412], ["O", 0.2151, 0.5065, 0.736], ["O", 0.5165, 0.5542, 0.6455], ["O", 0.3772, 0.4022, 0.4991], ["O", 0.0949, 0.2598, 0.639], ["Ga", 0.5457, 0.3315, 0.8565], ["O", 0.5229, 0.1627, 0.6526], ["O", 0.6264, 0.6169, 0.4842], ["O", 0.7776, 0.1693, 0.9206], ["O", 0.4775, 0.4024, 0.9558], ["Ga", 0.2521, 0.6894, 0.5575], ["Ti", 0.4093, 0.4711, 0.9217], ["O", 0.5504, 0.012, 0.7162], ["O", 0.7531, 0.3994, 0.585], ["O", 0.7171, 0.3341, 0.9656], ["Ti", 0.523, 0.6224, 0.6933], ["O", 0.1219, 0.65, 0.8998], ["O", 0.7519, 0.5563, 0.6425], ["O", 0.4493, 0.3451, 0.6457], ["O", 0.541, 0.0226, 0.5136], ["Ti", 0.2083, 0.3024, 0.6161], ["O", 0.8776, 0.8327, 0.9902], ["Ti", 0.362, 0.8814, 0.9292], ["Ti", 0.727, 0.8794, 0.8916], ["Ga", 0.8701, 0.8567, 0.7069], ["O", 0.654, 0.605, 0.7085], ["Ga", 0.9733, 0.3738, 0.9219], ["Ti", 0.8621, 0.3855, 0.5439], ["O", 0.4526, 0.9887, 0.9155], ["O", 0.5656, 0.2881, 0.5855], ["Ti", 0.6433, 0.3378, 0.5504], ["O", 0.5481, 0.1962, 0.9452], ["O", 0.3954, 0.4398, 0.7817], ["O", 0.9691, 0.3728, 0.5061], ["O", 0.9229, 0.8844, 0.4773], ["Ti", 0.6166, 0.6416, 0.9263], ["O", 0.7749, 0.2971, 0.5231], ["Ga", 0.1469, 0.7834, 0.8883], ["O", 0.773, 0.058, 0.6322], ["O", 0.9667, 0.3174, 0.574], ["O", 0.1925, 0.7658, 0.5169], ["O", 0.0737, 0.8683, 0.9194], ["O", 0.2846, 0.78, 0.8962], ["Ti", 0.0386, 0.5829, 0.9416], ["O", 0.1701, 0.0269, 0.6465], ["O", 0.461, 0.8086, 0.8892], ["O", 0.536, 0.2732, 0.8073], ["O", 0.4513, 0.6657, 0.8268], ["O", 0.6556, 0.591, 0.8702], ["Ti", 0.0938, 0.0109, 0.9265], ["O", 0.952, 0.2859, 0.9604], ["O", 0.8377, 0.2999, 0.7385], ["Ga", 0.1077, 0.9625, 0.8295], ["O", 0.0275, 0.2869, 0.8838], ["O", 0.7396, 0.8122, 0.5087], ["O", 0.3271, 0.0692, 0.7342], ["O", 0.9964, 0.0962, 0.899], ["O", 0.7735, 0.0147, 0.7868], ["O", 0.1132, 0.5858, 0.9844], ["Ga", 0.4577, 0.1297, 0.9099], ["O", 0.101, 0.5418, 0.6642], ["O", 0.0702, 0.1768, 0.5098], ["Ga", 0.3287, 0.9425, 0.7115], ["Ga", 0.5414, 0.2837, 0.6771], ["O", 0.5451, 0.2876, 0.7291], ["O", 0.7753, 0.8997, 0.5726], ["Ti", 0.8043, 0.039, 0.5828], ["O", 0.6543, 0.3554, 0.8878], ["Ti", 0.1496, 0.4451, 0.6968], ["O", 0.1653, 0.0179, 0.8759], ["O", 0.0396, 0.3716, 0.7123], ["Ti", 0.5781, 0.5941, 0.8275], ["O", 0.5946, 0.2365, 0.5128], ["Ga", 0.7885, 0.6556, 0.6077], ["Ti", 0.0103, 0.6696, 0.5611], ["Ti", 0.1083, 0.9718, 0.6922], ["Ti", 0.5981, 0.8078, 0.633], ["Ti", 0.1774, 0.5397, 0.6205], ["O", 0.1394, 0.6518, 0.5888], ["O", 0.3098, 0.5695, 0.6274], ["O", 0.4745, 0.6011, 0.9098], ["O", 0.1211, 0.0923, 0.9706], ["Ga", 0.7522, 0.8708, 0.7918], ["O", 0.4524, 0.1233, 0.5785], ["O", 0.2462, 0.9552, 0.9439], ["O", 0.5977, 0.4598, 0.5299], ["O", 0.1427, 0.9877, 0.5167], ["O", 0.4013, 0.8279, 0.9722], ["O", 0.5624, 0.8014, 0.5832], ["Ga", 0.8115, 0.0959, 0.6794], ["O", 0.7946, 0.4474, 0.8255], ["Ga", 0.6795, 0.803, 0.5564], ["Ga", 0.8579, 0.0663, 0.8224], ["Ga", 0.5314, 0.3789, 0.7727], ["Ti", 0.0212, 0.1783, 0.8569], ["O", 0.79, 0.9707, 0.7048], ["O", 0.1606, 0.2244, 0.5708], ["O", 0.2867, 0.165, 0.507], ["O", 0.2898, 0.4869, 0.944], ["Ti", 0.8704, 0.8755, 0.5239], ["O", 0.8193, 0.0057, 0.8685], ["O", 0.3387, 0.1793, 0.81], ["Ti", 0.2861, 0.0516, 0.6236], ["O", 0.0117, 0.3447, 0.8092], ["O", 0.2622, 0.0191, 0.5719], ["Ti", 0.855, 0.0578, 0.9147], ["O", 0.7493, 0.808, 0.8383], ["O", 0.676, 0.3354, 0.6715], ["O", 0.5858, 0.6577, 0.9745], ["O", 0.9512, 0.9852, 0.9483], ["Ti", 0.5162, 0.0308, 0.6671], ["Ga", 0.3476, 0.5303, 0.7448], ["Ga", 0.8537, 0.7217, 0.8567], ["O", 0.4018, 0.0286, 0.8457], ["Ga", 0.4349, 0.2456, 0.6044], ["O", 0.6685, 0.7689, 0.9135], ["O", 0.3033, 0.191, 0.6272], ["Ga", 0.514, 0.9354, 0.7655], ["O", 0.2063, 0.8836, 0.7041], ["Ti", 0.92, 0.6931, 0.7626], ["O", 0.6466, 0.8871, 0.7582], ["Ti", 0.1594, 0.537, 0.8677], ["O", 0.9204, 0.1858, 0.6761], ["O", 0.3076, 0.5637, 0.866], ["O", 0.3778, 0.9867, 0.6608], ["O", 0.9311, 0.1198, 0.5966], ["O", 0.727, 0.7614, 0.6334], ["O", 0.4315, 0.6483, 0.7455], ["O", 0.4203, 0.3879, 0.8744], ["O", 0.8812, 0.3386, 0.6403], ["Ti", 0.4727, 0.1445, 0.8178], ["O", 0.6939, 0.103, 0.5631], ["Ti", 0.2946, 0.4297, 0.5425], ["O", 0.8819, 0.202, 0.8367], ["O", 0.9166, 0.6202, 0.594], ["O", 0.0753, 0.4712, 0.9043], ["O", 0.3399, 0.8967, 0.4939], ["O", 0.8684, 0.8188, 0.8948], ["O", 0.8607, 0.7132, 0.6988], ["O", 0.217, 0.413, 0.8337], ["O", 0.2425, 0.3991, 0.6589], ["O", 0.7135, 0.1493, 0.7151], ["Ga", 0.8898, 0.347, 0.8368], ["Ga", 0.1318, 0.7156, 0.7995], ["Ti", 0.2215, 0.113, 0.7617], ["Ti", 0.7714, 0.5011, 0.8836], ["Ti", 0.4029, 0.4789, 0.6491], ["Ga", 0.6895, 0.0218, 0.7392], ["O", 0.8421, 0.5709, 0.7496], ["O", 0.0538, 0.7109, 0.7566], ["O", 0.6658, 0.6169, 0.7908], ["O", 0.3452, 0.3496, 0.5819], ["O", 0.9175, 0.6875, 0.8128], ["Ti", 0.2532, 0.895, 0.5355], ["O", 0.8611, 0.5991, 0.8812], ["Ti", 0.1445, 0.3149, 0.8059], ["O", 0.4197, 0.5012, 0.7008], ["Ti", 0.193, 0.1155, 0.5366], ["Ti", 0.0689, 0.2984, 0.5347], ["O", 0.2705, 0.7344, 0.7913], ["O", 0.1181, 0.0654, 0.7309]]}, "structure_after_r2scan": {"lattice_angstrom": [[13.113, 0.0, 0.0], [0.0, 13.113, 0.0], [0.0, 0.0, 34.824]], "sites_fractional": [["In", 0.0051, 0.0267, 0.4886], ["In", 0.2799, 0.2921, 0.4706], ["In", 0.9853, 0.5139, 0.4751], ["In", 0.2544, 0.7837, 0.4617], ["In", 0.4598, 0.9911, 0.4696], ["In", 0.7208, 0.2416, 0.4718], ["In", 0.5078, 0.4992, 0.4784], ["In", 0.7115, 0.7404, 0.4588], ["Sb", 0.1228, 0.3902, 0.4257], ["Sb", 0.3713, 0.1392, 0.4218], ["Sb", 0.1128, 0.9039, 0.4237], ["Sb", 0.3767, 0.627, 0.4295], ["Sb", 0.6204, 0.3826, 0.4236], ["Sb", 0.8742, 0.128, 0.4318], ["Sb", 0.6023, 0.8867, 0.4198], ["Sb", 0.8729, 0.6348, 0.423], ["In", 0.9999, 0.253, 0.3801], ["In", 0.2516, 0.0029, 0.3758], ["In", 0.0078, 0.7592, 0.3776], ["In", 0.2521, 0.5045, 0.3778], ["In", 0.5044, 0.2524, 0.3755], ["In", 0.754, 0.0043, 0.3792], ["In", 0.4937, 0.7446, 0.3759], ["In", 0.7537, 0.5026, 0.3768], ["Sb", 0.125, 0.125, 0.3295], ["Sb", 0.375, 0.375, 0.3295], ["Sb", 0.125, 0.625, 0.3295], ["Sb", 0.375, 0.875, 0.3295], ["Sb", 0.625, 0.125, 0.3295], ["Sb", 0.875, 0.375, 0.3295], ["Sb", 0.625, 0.625, 0.3295], ["Sb", 0.875, 0.875, 0.3295], ["In", 0.0, 0.0, 0.2824], ["In", 0.25, 0.25, 0.2824], ["In", 0.0, 0.5, 0.2824], ["In", 0.25, 0.75, 0.2824], ["In", 0.5, 0.0, 0.2824], ["In", 0.75, 0.25, 0.2824], ["In", 0.5, 0.5, 0.2824], ["In", 0.75, 0.75, 0.2824], ["Sb", 0.125, 0.375, 0.2353], ["Sb", 0.375, 0.125, 0.2353], ["Sb", 0.125, 0.875, 0.2353], ["Sb", 0.375, 0.625, 0.2353], ["Sb", 0.625, 0.375, 0.2353], ["Sb", 0.875, 0.125, 0.2353], ["Sb", 0.625, 0.875, 0.2353], ["Sb", 0.875, 0.625, 0.2353], ["In", 0.0, 0.25, 0.1883], ["In", 0.25, 0.0, 0.1883], ["In", 0.0, 0.75, 0.1883], ["In", 0.25, 0.5, 0.1883], ["In", 0.5, 0.25, 0.1883], ["In", 0.75, 0.0, 0.1883], ["In", 0.5, 0.75, 0.1883], ["In", 0.75, 0.5, 0.1883], ["Sb", 0.125, 0.125, 0.1412], ["Sb", 0.375, 0.375, 0.1412], ["Sb", 0.125, 0.625, 0.1412], ["Sb", 0.375, 0.875, 0.1412], ["Sb", 0.625, 0.125, 0.1412], ["Sb", 0.875, 0.375, 0.1412], ["Sb", 0.625, 0.625, 0.1412], ["Sb", 0.875, 0.875, 0.1412], ["In", 0.0011, 0.997, 0.0933], ["In", 0.2572, 0.2446, 0.0934], ["In", 0.0069, 0.4893, 0.0931], ["In", 0.2523, 0.7472, 0.0949], ["In", 0.4982, 0.0058, 0.0925], ["In", 0.7499, 0.2487, 0.0923], ["In", 0.505, 0.4945, 0.0947], ["In", 0.7494, 0.7472, 0.094], ["Sb", 0.1318, 0.3603, 0.0444], ["Sb", 0.3841, 0.1359, 0.0395], ["Sb", 0.1291, 0.8693, 0.0468], ["Sb", 0.3699, 0.6139, 0.0488], ["Sb", 0.6421, 0.3911, 0.0458], ["Sb", 0.8745, 0.1155, 0.044], ["Sb", 0.6278, 0.8786, 0.0474], ["Sb", 0.8592, 0.5974, 0.0492], ["In", 0.0282, 0.2102, 0.9995], ["In", 0.2406, 0.0102, 0.0011], ["In", 0.99, 0.7301, 0.0136], ["In", 0.2388, 0.5046, 0.9989], ["In", 0.5087, 0.2893, 0.9961], ["In", 0.7835, 0.9565, 0.9991], ["In", 0.4943, 0.7491, 0.0095], ["In", 0.7891, 0.4783, 0.9836], ["O", 0.7587, 0.9681, 0.9378], ["O", 0.0328, 0.5951, 0.5215], ["Ti", 0.4922, 0.9283, 0.8615], ["O", 0.1165, 0.6021, 0.8277], ["Ga", 0.7019, 0.2978, 0.7283], ["O", 0.307, 0.5692, 0.5457], ["O", 0.477, 0.8638, 0.8123], ["O", 0.3024, 0.8148, 0.5761], ["O", 0.9641, 0.7953, 0.5503], ["Ti", 0.4024, 0.7574, 0.7836], ["O", 0.1928, 0.265, 0.7632], ["O", 0.8258, 0.5118, 0.5205], ["O", 0.8418, 0.4619, 0.6902], ["Ga", 0.699, 0.5693, 0.5262], ["O", 0.7112, 0.6646, 0.5646], ["Ti", 0.275, 0.1128, 0.8533], ["O", 0.6234, 0.9534, 0.8679], ["O", 0.5218, 0.754, 0.6737], ["Ga", 0.7562, 0.5077, 0.7826], ["Ti", 0.5708, 0.1257, 0.547], ["O", 0.5441, 0.0648, 0.7908], ["O", 0.5947, 0.953, 0.6426], ["O", 0.9773, 0.7067, 0.9524], ["O", 0.9985, 0.0467, 0.8233], ["Ti", 0.9686, 0.232, 0.6231], ["O", 0.1706, 0.4321, 0.5902], ["Ti", 0.7934, 0.5983, 0.6986], ["Ti", 0.9193, 0.3339, 0.6991], ["Ti", 0.6749, 0.2693, 0.9273], ["O", 0.8993, 0.0153, 0.5363], ["O", 0.1525, 0.2024, 0.8355], ["O", 0.1144, 0.8256, 0.8388], ["O", 0.5261, 0.1906, 0.8689], ["O", 0.4095, 0.8696, 0.7445], ["O", 0.3237, 0.1669, 0.8968], ["Ga", 0.9399, 0.8427, 0.9413], ["Ga", 0.391, 0.6916, 0.878], ["O", 0.1847, 0.3716, 0.5175], ["O", 0.9906, 0.9162, 0.6915], ["O", 0.8546, 0.3909, 0.8913], ["O", 0.7185, 0.5438, 0.9351], ["O", 0.9341, 0.489, 0.9562], ["O", 0.5591, 0.4653, 0.8237], ["O", 0.8594, 0.8288, 0.7621], ["Ga", 0.3527, 0.4601, 0.834], ["O", 0.2157, 0.0231, 0.8038], ["O", 0.6716, 0.4153, 0.759], ["Ti", 0.769, 0.4196, 0.6425], ["O", 0.2195, 0.5155, 0.7368], ["O", 0.5229, 0.5624, 0.6467], ["O", 0.379, 0.4049, 0.4999], ["O", 0.0989, 0.2649, 0.6406], ["Ga", 0.5459, 0.3394, 0.8569], ["O", 0.5255, 0.1693, 0.6545], ["O", 0.6285, 0.6209, 0.4851], ["O", 0.775, 0.175, 0.9196], ["O", 0.4723, 0.4083, 0.9576], ["Ga", 0.2536, 0.6924, 0.5585], ["Ti", 0.4089, 0.4777, 0.9222], ["O", 0.5535, 0.0189, 0.7183], ["O", 0.7575, 0.4049, 0.5866], ["O", 0.7199, 0.3387, 0.966], ["Ti", 0.5278, 0.6305, 0.6944], ["O", 0.1233, 0.6534, 0.9014], ["O", 0.7535, 0.5622, 0.6441], ["O", 0.4529, 0.353, 0.646], ["O", 0.5511, 0.0242, 0.5148], ["Ti", 0.212, 0.3077, 0.6175], ["O", 0.8814, 0.8379, 0.9909], ["Ti", 0.3637, 0.887, 0.93], ["Ti", 0.7285, 0.885, 0.8932], ["Ga", 0.8728, 0.8616, 0.7089], ["O", 0.6577, 0.6108, 0.7101], ["Ga", 0.9739, 0.376, 0.9214], ["Ti", 0.8658, 0.3933, 0.5449], ["O", 0.4534, 0.9958, 0.9163], ["O", 0.5705, 0.2954, 0.5877], ["Ti", 0.6485, 0.3435, 0.5524], ["O", 0.5485, 0.2043, 0.9457], ["O", 0.3993, 0.4512, 0.7828], ["O", 0.9725, 0.3765, 0.5074], ["O", 0.919, 0.8878, 0.4783], ["Ti", 0.6187, 0.6466, 0.9274], ["O", 0.7787, 0.3041, 0.524], ["Ga", 0.1494, 0.7867, 0.8903], ["O", 0.7781, 0.0611, 0.6336], ["O", 0.9695, 0.3221, 0.5755], ["O", 0.1969, 0.7704, 0.5181], ["O", 0.075, 0.8727, 0.9202], ["O", 0.287, 0.7841, 0.8977], ["Ti", 0.0373, 0.5845, 0.9426], ["O", 0.1702, 0.0374, 0.6493], ["O", 0.4625, 0.816, 0.8901], ["O", 0.5326, 0.2807, 0.8079], ["O", 0.4555, 0.6727, 0.8278], ["O", 0.6589, 0.5983, 0.8711], ["Ti", 0.0936, 0.0172, 0.9281], ["O", 0.9634, 0.2739, 0.9546], ["O", 0.8412, 0.3068, 0.7386], ["Ga", 0.111, 0.9664, 0.8309], ["O", 0.0165, 0.3042, 0.875], ["O", 0.7403, 0.8156, 0.5103], ["O", 0.3285, 0.078, 0.7364], ["O", 0.9986, 0.1102, 0.9019], ["O", 0.7746, 0.0177, 0.7882], ["O", 0.1122, 0.5916, 0.9855], ["Ga", 0.4583, 0.1367, 0.9109], ["O", 0.1058, 0.5478, 0.665], ["O", 0.0722, 0.177, 0.5114], ["Ga", 0.3294, 0.951, 0.7137], ["Ga", 0.5449, 0.2919, 0.6776], ["O", 0.5476, 0.297, 0.7296], ["O", 0.7755, 0.9049, 0.5738], ["Ti", 0.8097, 0.0429, 0.5842], ["O", 0.6521, 0.3643, 0.889], ["Ti", 0.1549, 0.4518, 0.6977], ["O", 0.1637, 0.0272, 0.8769], ["O", 0.0448, 0.3777, 0.7124], ["Ti", 0.5828, 0.6002, 0.8282], ["O", 0.599, 0.2405, 0.5147], ["Ga", 0.7887, 0.6601, 0.6088], ["Ti", 0.0107, 0.6713, 0.5623], ["Ti", 0.1092, 0.982, 0.6951], ["Ti", 0.6001, 0.8159, 0.6345], ["Ti", 0.1813, 0.5449, 0.6213], ["O", 0.1405, 0.6555, 0.5896], ["O", 0.3141, 0.5749, 0.6283], ["O", 0.4756, 0.6069, 0.911], ["O", 0.1223, 0.0952, 0.972], ["Ga", 0.7528, 0.874, 0.7936], ["O", 0.4601, 0.1295, 0.5789], ["O", 0.247, 0.9595, 0.9439], ["O", 0.6003, 0.4632, 0.531], ["O", 0.1462, 0.9871, 0.5195], ["O", 0.4017, 0.8352, 0.9735], ["O", 0.5632, 0.8086, 0.585], ["Ga", 0.815, 0.1007, 0.6808], ["O", 0.8041, 0.4522, 0.8272], ["Ga", 0.6801, 0.8072, 0.5578], ["Ga", 0.8585, 0.0719, 0.823], ["Ga", 0.5352, 0.387, 0.7736], ["Ti", 0.0233, 0.1774, 0.8571], ["O", 0.7917, 0.975, 0.7061], ["O", 0.1614, 0.2269, 0.5725], ["O", 0.288, 0.1665, 0.5096], ["O", 0.2866, 0.4946, 0.9423], ["Ti", 0.8714, 0.8787, 0.5255], ["O", 0.8241, 0.0121, 0.8699], ["O", 0.3369, 0.1855, 0.8111], ["Ti", 0.2863, 0.0575, 0.6263], ["O", 0.013, 0.3586, 0.8035], ["O", 0.2655, 0.0222, 0.5747], ["Ti", 0.8562, 0.0659, 0.916], ["O", 0.7505, 0.8128, 0.8403], ["O", 0.6802, 0.3413, 0.6728], ["O", 0.5875, 0.6613, 0.9756], ["O", 0.9537, 0.9901, 0.9483], ["Ti", 0.5178, 0.0381, 0.6692], ["Ga", 0.3515, 0.5409, 0.7457], ["Ga", 0.8534, 0.7248, 0.8591], ["O", 0.4013, 0.0361, 0.8469], ["Ga", 0.4389, 0.2509, 0.6047], ["O", 0.6689, 0.7751, 0.9152], ["O", 0.308, 0.196, 0.6287], ["Ga", 0.5161, 0.9424, 0.7671], ["O", 0.207, 0.8929, 0.7064], ["Ti", 0.9219, 0.6981, 0.7649], ["O", 0.6474, 0.8911, 0.7601], ["Ti", 0.161, 0.5424, 0.8691], ["O", 0.9239, 0.1905, 0.6771], ["O", 0.3085, 0.5726, 0.8661], ["O", 0.3789, 0.9943, 0.6633], ["O", 0.9366, 0.1233, 0.5982], ["O", 0.7281, 0.7675, 0.6345], ["O", 0.4375, 0.6575, 0.7467], ["O", 0.4214, 0.3976, 0.8746], ["O", 0.8853, 0.3432, 0.6417], ["Ti", 0.4721, 0.1514, 0.8188], ["O", 0.7029, 0.1123, 0.5643], ["Ti", 0.2964, 0.4321, 0.5428], ["O", 0.8873, 0.2063, 0.8348], ["O", 0.916, 0.6216, 0.5947], ["O", 0.0763, 0.4741, 0.9054], ["O", 0.3456, 0.8999, 0.496], ["O", 0.8682, 0.8232, 0.8966], ["O", 0.864, 0.7191, 0.7], ["O", 0.2177, 0.4194, 0.8351], ["O", 0.2464, 0.4032, 0.6605], ["O", 0.7177, 0.1544, 0.717], ["Ga", 0.9031, 0.3524, 0.8388], ["Ga", 0.1349, 0.7208, 0.8009], ["Ti", 0.2235, 0.1227, 0.7642], ["Ti", 0.7738, 0.5049, 0.8842], ["Ti", 0.4089, 0.4874, 0.65], ["Ga", 0.6927, 0.0259, 0.7406], ["O", 0.8468, 0.5756, 0.7507], ["O", 0.0557, 0.7183, 0.7585], ["O", 0.6729, 0.6209, 0.7921], ["O", 0.3463, 0.3498, 0.5821], ["O", 0.9172, 0.6921, 0.8149], ["Ti", 0.2586, 0.8982, 0.5381], ["O", 0.866, 0.6025, 0.8836], ["Ti", 0.1433, 0.3244, 0.8059], ["O", 0.4234, 0.5112, 0.7017], ["Ti", 0.1942, 0.117, 0.5389], ["Ti", 0.0704, 0.2995, 0.5361], ["O", 0.2736, 0.737, 0.7921], ["O", 0.1183, 0.074, 0.7341]]}, "definitions": "The barrier for holes is the channel's valence edge less the insulator's, and that for electrons is the insulator's conduction edge less the channel's. By our own rule, the glass's valence edge passes over one filled level for every 20 anions, which in oxides usually puts it 0.2 to 0.7 eV under the highest, and with nitrogen can put it further. Its conduction edge passes over up to as many empty levels that are spread over fewer than ten atoms.", "notes_on_the_results": {"caveats": ["The channel has next to no gap in this calculation, and any that the real one has would lower the barrier for electrons."]}, "run_times": ["r²SCAN and HSE06 on the channel's crystal in our DFT code (8 atoms): 59 s on 16 vCPUs (AMD EPYC).", "melt, quench and vibrations of the glass with PET-MAD, 6 runs (112 atoms): 2,426 to 2,593 s each on 4 vCPUs (AMD EPYC).", "r²SCAN relaxation of the glass in our DFT code, 6 runs (112 atoms): 169 to 519 s each on 16 vCPUs (AMD EPYC).", "levels of the glass in our DFT code, once with HSE06 and twice with dielectric-dependent PBE0, 6 runs (112 atoms): 354 to 638 s each on 16 vCPUs (AMD EPYC).", "melt and quench of the insulator on the channel with PET-MAD, 10 runs (296 atoms): 779 to 1,493 s each on 16 vCPUs (Intel Xeon).", "r²SCAN relaxation of the stack in our DFT code, 10 runs (296 atoms): 512 to 1,084 s each on 16 vCPUs (AMD EPYC, Intel Xeon)."]}